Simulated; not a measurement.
{"formula": "HfMn6Sn6", "space_group": "P6/mmm", "property": "dilute substitutional solute", "of": {"solute": "Ge"}, "method": {"name": "r²SCAN supercell, relaxed in a fixed cell and corrected for its strain", "program": "dft", "known_error": "In pure non-magnetic metals, plain r²SCAN missed 22 measured heats of solution by 0.13 eV on average and up to 0.5, 32 changes of volume by 0.6 Å³ and up to 3.8, with transition metals' the worst, and 18 bindings with a vacancy by 0.07 eV and up to 0.2, and all three heats at saturation were 0.3 to 0.7 eV too high; no compound was checked; no magnet was checked in this functional."}, "notes": ["One atom of Ge took the place of one of Sn or Mn or Hf in an antiferromagnetic supercell of 78 atoms that repeats every 9.6 Å, and the atoms were relaxed in the fixed cell. Each of five unlike sites was calculated.", "An element's sites are numbered in the order in which the structure lists them.", "The values leave out spin–orbit coupling.", "The remaining notes are on the crystal's structure and ground state.", "r²SCAN can give a metal moments that are too large, or that the real one lacks, and can choose the wrong order.", "r²SCAN's large moments on Mn made several metals' volumes over 5% too large in our tests."], "caution": "Some of these results are doubtful; see the notes after them.", "values": {"replaces": "Sn", "site": ["Sn", "2c", "1/3", "2/3", 0], "heat_of_solution_from_its_element_eV": -0.28, "chemical_potential_of_the_replaced_atom_for_that_heat_from_its_element_eV": 0.0, "heat_of_solution_at_saturation_eV": 1.0, "change_of_volume_Å3_per_solute_atom": -9.7}, "structure": {"cell": {"a": 5.544, "c": 9.123}, "sites": [["Hf", "1a", 0, 0, 0], ["Mn", "6i", 0.5, 0, 0.2449], ["Sn", "2c", "1/3", "2/3", 0], ["Sn", "2d", "1/3", "2/3", 0.5], ["Sn", "2e", 0, 0, 0.3279]], "relaxed_in": "r²SCAN", "starting_structure": "a calculated one from the Materials Project"}, "ground_state": {"method": "r²SCAN", "program": "dft", "energy_above_hull_meV_per_atom": 13, "magnetic_order": "antiferromagnetic"}, "notes_on_the_results": {"notes": ["Its heat of solution on Sn1 is −0.28 eV, counted from Ge (space group Fd-3m), so dissolving it gives off heat. That is for the growth of the host that favours the solute most, with a chemical potential, counted from the element at 0 K, of 0.00 eV for Sn, in equilibrium with solid HfSn₂ from the Materials Project and solid Hf₅Sn₄ from the Materials Project. The heat would be 0.09 eV on Sn3, 0.18 eV on Sn2, 1.11 eV on Mn and 1.45 eV on Hf, in the growth that favours each. At saturation the heat on Sn1 is 1.00 eV, with chemical potentials, counted from the elements at 0 K, of −1.27 eV for Ge and 0.00 eV for Sn, in equilibrium with elemental Sn, solid HfSn₂ from the Materials Project and solid Hf₅Sn₃Ge (structure by analogy). That heat depends on how stable solid Hf₅Sn₃Ge really is, for which only a predicted structure was used. The higher the heat at saturation, the less dissolves.", "With the Ge on Sn1, relaxing moves the nearest atoms: 6 Mn by 0.11 Å inwards; 3 Hf by 0.14 Å inwards; 3 Sn by 0.08 Å outwards. The Ge stays on the site, and as nearest neighbours has 6 Mn at 2.64 Å, 3 Hf at 3.06 Å and 3 Sn at 3.28 Å. By the cell's stress and the host's bulk modulus, each atom of Ge would shrink the crystal by 9.7 Å³, or 52% of a mean atom's volume. The Ge has next to no moment.", "On Sn3 the Ge would change the volume by −5.5 Å³, has a moment of 0.17 μB, and has 1 Hf at 2.77 Å, 6 Mn at 2.80 Å and 1 Sn at 3.17 Å. On Sn2 it would change the volume by −7.5 Å³, has a moment of 0.14 μB, and has 6 Mn at 2.75 Å and 3 Sn at 3.19 Å. On Mn it would change the volume by +2.7 Å³, has next to no moment, and has 4 Mn at 2.68 Å and 6 Sn at 2.84 to 3.04 Å. On Hf it would change the volume by +10.4 Å³, ends 0.71 Å off the site, has next to no moment, and has 4 Sn at 2.78 to 2.91 Å and 3 Mn at 2.83 to 3.11 Å.", "No site between the atoms was calculated. Each cell was relaxed again after the Ge had been pushed 0.3 Å off its place, so that no symmetry could hold it. That lowered the cell's energy by 0.07 eV for the lone Ge on Hf, and the results above are for that form. A lower form may still have been missed. Zero-point motion and the entropy of vibrations are left out."]}, "run_times": {"this_property": ["Choice of a supercell: 1 s on 16 vCPUs (AMD EPYC).", "r²SCAN single point, 8 runs (spin-polarised): from 50 s (26 atoms, 432 k-points) to 10 min (78 atoms, 144 k-points) on 16 vCPUs (AMD EPYC), summing to 35 min.", "r²SCAN single point (78 atoms, 144 k-points, spin-polarised): 25 min on 32 vCPUs (Intel Xeon).", "r²SCAN relaxation in a fixed cell, 16 runs (78 atoms, 18 k-points, spin-polarised): from 98 s (4 steps) to 15 min (6 steps) on 16 vCPUs, summing to 81 min.", "Together these used 44 vCPU-hours.", "Its runs, timed or not, include those on the perfect crystal, but not any shared ones behind its elements' energies and its competing phases."]}}